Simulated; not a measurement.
{"formula": "K2MnF5·H2O", "space_group": "P2_1/m", "property": "band gap", "method": {"name": "HSE06, without phonons or spin–orbit coupling", "program": "dft", "known_error": "In our tests on 44 magnetic insulators of 3d metals, HSE06 missed the measured gap, mostly an edge of absorption, by 0.7 eV on average, and was usually too wide."}, "notes": ["Excitations within a partly filled d shell can absorb light far below this gap.", "Coordinates of k are in the reciprocal axes of the conventional cell.", "The remaining notes are on the crystal's structure and ground state.", "r²SCAN+U can choose the wrong magnetic order, or give one to a crystal that really has none."], "structure": {"cell": {"a": 5.87, "b": 8.254, "c": 6.102, "beta": 96.93}, "sites": [["K", "2e", 0.0853, 0.25, 0.5269], ["K", "2e", 0.4993, 0.25, 0.1023], ["Mn", "2a", 0, 0, 0], ["O", "2e", 0.5661, 0.25, 0.5533], ["H", "4f", 0.3663, 0.6551, 0.3691], ["F", "2e", 0.946, 0.25, 1.0171], ["F", "4f", 0.2016, 0.0112, 0.2639], ["F", "4f", 0.2436, 0.0329, 0.8394]], "relaxed_in": "r²SCAN+U (U = 1.7 eV on Mn)", "starting_structure": "a measured one from the Crystallography Open Database"}, "values": {"band_gap_eV": 4.01, "gap_type": "direct", "valence_top_at": "zone-boundary point k = (0.5, 0.5, −0.5)", "conduction_bottom_at": "zone-boundary point k = (0.5, 0.5, −0.5)", "least_direct_gap_eV": 4.01, "sizes_of_the_largest_moments_within_atomic_spheres_μB": {"Mn": 3.28}}, "ground_state": {"method": "r²SCAN+U", "program": "dft", "energy_above_hull_meV_per_atom": 0, "band_gap_eV": 2.19, "magnetic_order": "antiferromagnetic"}, "notes_on_the_results": {"notes": ["The conduction bands are as low at the zone-boundary point k = (0.5, 0, −0.5), to within 0.01 eV."]}, "run_times": {"this_property": ["HSE06 single point with band energies (22 atoms, 24 k-points, bands at 4 k-points, spin-polarised): 48 s on 16 vCPUs (AMD EPYC)."]}}